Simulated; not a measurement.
{"formula": "Ba12Pt2Au5", "space_group": "C2/m", "property": "orbital make-up of the electronic states", "method": {"name": "r²SCAN, with Löwdin's projections of the states", "program": "our DFT code", "known_error": "In our tests on 61 crystals, our DFT code and VASP agreed within 0.05 eV on a centre and 1 point on a share nine times in ten, but another choice of orbitals often changes a share by 10 to 60% of itself, and typically moves a centre by 0.1 eV, or by 0.3 for an early metal's d and 0.7 for a metal's p."}, "notes": ["Our DFT code projects the states on free atoms' orbitals, made orthogonal by Löwdin's method, and our own script averages over energy, so counts and shares are approximate.", "A shell's centre is the mean energy of the middle 80% of its filled states, over all its element's atoms, and its marks are the means around their 10% and 90% points. Its count includes its share of the bonds, so a formally empty shell has one too.", "Energies are from the Fermi level, and states are counted down to −12 eV, or −17 for Ba 5p. A shell may have gaps between its marks, so its centre is a mean and needn't be a level. Weight in a distant band can pull a mark far out, and the centre too.", "Densities of states are of both spins, and are converged to about 5%, except beside narrow peaks and in dips. Those at the Fermi level are averaged over about 0.1 eV, so beside a steep edge they take in its tail.", "The rest of the states lies in shells that aren't named, such as most elements' outer s, or in no orbital, as between the atoms. Most metals' empty p shells aren't projected on, so their neighbours' counts and shares take in part of that weight.", "The empty d shell of Ba is projected on for the shares, and not for the counts.", "The d shell of Ba is wide enough to take in part of the neighbours' states, so its weight at the Fermi level can be too high.", "These states are calculated without spin–orbit coupling, which would split Au 5d, Ba 5p and Pt 5d."], "caution": "The crystal's structure or ground state is in some doubt; see the notes after the results.", "structure": {"cell": {"a": 16.97, "b": 9.015, "c": 11.574, "beta": 107.44}, "sites": [["Ba", "4i", 0.0516, 0, 0.8356], ["Ba", "4i", 0.4667, 0, 0.1667], ["Ba", "8j", 0.1333, 0.2459, 0.515], ["Ba", "8j", 0.184, 0.2546, 0.1464], ["Pt", "4g", 0, 0.2465, 0], ["Au", "2c", 0, 0, 0.5], ["Au", "4i", 0.2583, 0, 0.0144], ["Au", "4i", 0.2954, 0, 0.6316]], "relaxed_in": "r²SCAN", "starting_structure": "a calculated one from the Alexandria database"}, "values": {"filled_shells": {"Ba 5p": {"electrons_per_atom": 6.0, "centre_eV": -14.44, "lower_mark_eV": -14.8, "upper_mark_eV": -14.2}, "Pt 5d": {"electrons_per_atom": 9.5, "centre_eV": -3.03, "lower_mark_eV": -3.2, "upper_mark_eV": -2.8}, "Au 5d": {"electrons_per_atom": 9.8, "centre_eV": -4.73, "lower_mark_eV": -5.0, "upper_mark_eV": -4.6}}, "states_at_the_fermi_level_per_eV_per_atom": 0.76, "mean_states_per_eV_per_atom_in_ranges_from_the_fermi_level": {"−1.5 to 0 eV": 0.52, "−0.3 to 0 eV": 0.62, "0 to 0.3 eV": 0.81, "0 to 1.5 eV": 1.28}, "shares_at_the_fermi_level_percent": {"Ba 5d": 69, "Au 5d": 1, "Pt 5d": 1, "the rest": 30}, "states_at_the_fermi_level_per_eV_per_atom_of_its_element": {"Ba 5d": 0.83, "Pt 5d": 0.037, "Au 5d": 0.024}}, "ground_state": {"method": "r²SCAN", "program": "our DFT code", "energy_above_hull_meV_per_atom": 45, "magnetic_order": "ferromagnetic", "kind_of_order_is_decided_in_this_method": false}, "notes_on_the_results": {"notes": ["Within 1.5 eV of the Fermi level the density of states, per eV and atom and averaged over about 0.1 eV, is highest (1.77) at +1.35 eV. Within 1.5 eV of the Fermi level it is lowest (0.017) at the lower end of that range.", "The remaining notes are on the crystal's structure and ground state.", "The magnetic order is undecided, since no order with opposed spins was tried. DFT often gives a metal weak moments that the real one lacks, so this one's may not be real."]}, "run_times": {"this_property": ["Our DFT code, r²SCAN single point with density of states, 2 runs (19 atoms, 100 k-points, 486-point k-mesh for the density of states, spin-polarised): 23 to 25 min each on 32 vCPUs (Intel Xeon).", "Our DFT code, r²SCAN single point with density of states, 2 runs (19 atoms, 245 k-points, 486-point k-mesh for the density of states, spin-polarised): 39 to 40 min each on 16 vCPUs (Intel Xeon).", "Together these used 47 vCPU-hours.", "Of these, the runs added for the analysis of the shells (methods run: r²SCAN) used 23 vCPU-hours.", "Of these, the runs added for the analysis of the Fermi level (methods run: r²SCAN) used 24 vCPU-hours.", "A calculation may also rest on runs that weren't added for it."]}}